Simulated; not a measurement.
{"formula": "BiMgO2F", "space_group": "P4mm", "property": "spontaneous polarisation and its reversal", "method": {"name": "r²SCAN, by the Berry phase along a path from a relaxed non-polar structure, at 0 K", "program": "The DFT code, with our own scripts for that structure, the path, the branch and the barrier", "known_error": "No measurement tests this route's polarisation, but those of 22 ferroelectric phases were typically 28% from the measured ones in our tests."}, "notes": ["The polarisation by this route is the change from the reference, a non-polar structure halfway to the reversed crystal, on the one branch that the Berry phase follows over 6 points of a path from there to the crystal, which are interpolated and not relaxed. It is the charge that this route carries, and one that moves other atoms, or turns whole molecules, can give another size or the opposite sign.", "The reference was relaxed with its symmetry held, and is given with its own axes, origin and order of sites.", "The shifts of the crystal's sites run from the reference to the crystal, and are measured from the mean of the F atoms.", "The reference is the top of the path. Another route could be easier.", "The ideal field comes from the path's steepest slope of the energy against the polarisation, with the whole crystal turning over at once. Real crystals switch at far lower fields, by moving the walls between domains, if they don't break down first.", "The search went on to far references, which take a large shear, or a shift of over 1.2 Å for some atom or 0.56 Å as a root mean square.", "References were sought only in the crystal's primitive cell. An antipolar order that needs a larger cell wasn't tried, and could lie far lower, even below the crystal.", "Where a cation has a lone pair, as Pb, Bi and Sn can, r²SCAN can greatly overstate the polar distortion, as it did in PbTiO₃ and Sn₂P₂S₆.", "Spin–orbit coupling, which the path leaves out, may narrow the gap along it, and if it closes the gap the polarisation doesn't hold.", "The remaining notes are on the crystal's structure and ground state.", "With spin–orbit coupling a gap in r²SCAN is usually too narrow, so it needn't be nearer the real one than the gap without."], "caution": "Some of these results are doubtful; see the notes after them.", "values": {"spontaneous_polarisation_μC_per_cm2": null, "switching_barrier_upper_bound_meV_per_atom": 321, "polar_well_depth_upper_bound_meV_per_atom": null, "ideal_switching_field_upper_bound_MV_per_cm": 52.2, "polarisation_by_this_route_μC_per_cm2": 150, "its_components_along_the_axes_μC_per_cm2": {"c": 150}, "quanta_between_branches_μC_per_cm2": {"c": 109}, "shifts_along_the_polarisation_Å": {"Bi": 1.14, "Mg": 0.51, "O": -0.14, "F": 0.0}, "reference_band_gap_eV": 1.13, "reference_energy_above_the_crystal_meV_per_atom": 321, "reference_structure": {"space_group": "P4/mmm", "cell": {"a": 4.004, "c": 3.666}, "sites": [["Bi", "1a", 0, 0, 0], ["Mg", "1d", 0.5, 0.5, 0.5], ["O", "2e", 0, 0.5, 0.5], ["F", "1c", 0.5, 0.5, 0]]}}, "structure": {"cell": {"a": 3.836, "c": 4.833}, "sites": [["Bi", "1a", 0, 0, 0], ["Mg", "1b", 0.5, 0.5, 0.3704], ["O", "2c", 0.5, 0, 0.236], ["F", "1b", 0.5, 0.5, 0.7643]], "relaxed_in": "r²SCAN", "starting_structure": "a calculated one from the Open Quantum Materials Database"}, "ground_state": {"method": "r²SCAN", "program": "dft", "energy_above_hull_meV_per_atom": 2, "magnetic_order": "none"}, "notes_on_the_results": {"notes": ["The polarisation is given as this route's and not as the crystal's, since a path with a barrier of over 300 meV per atom doesn't show that a field could reverse the crystal.", "The path has a gap at every point that was calculated.", "The reference lies so high that it says little of how firmly the crystal is polar, and no depth is given for the polar well.", "A far one, in space group P4/mmm, lies 411 meV per atom above the crystal. It gives no polarisation, since it has no gap, or one under 0.15 eV, in r²SCAN (whose gaps are usually too narrow).", "The remaining notes are on the crystal's structure and ground state.", "Without spin–orbit coupling, a wide gap in r²SCAN of an oxide of Bi is typically within about 10% of the measured edge of absorption."]}, "run_times": {"this_property": ["r²SCAN relaxation, 5 runs (5 atoms): from 7 s (144 k-points, 4 steps) to 11 s (150 k-points, 9 steps) on 4 vCPUs (AMD EPYC), summing to 45 s.", "r²SCAN single point with band energies, 2 runs (5 atoms, 144 k-points): 5 s (bands at 6 k-points) and 7 s (bands at 107 k-points) on 4 vCPUs (AMD EPYC).", "r²SCAN single point with Berry-phase polarisation, 6 runs (5 atoms, 1,872 k-points): 11 to 17 s each on 4 vCPUs (AMD EPYC), summing to 88 s.", "r²SCAN single point (5 atoms, 1,152 k-points): 9 s on 4 vCPUs (AMD EPYC).", "Together these used 10 vCPU-minutes."]}}